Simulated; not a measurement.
{"step": "Si3H8* + Cl* → SiH3SiH2SiH2* + HCl*", "face": "TiSi(210)", "about": "Part of a network of reactions for the thermal atomic layer deposition of TiSi on itself. The slab was cut from the crystal at rev-vdW-DF2's lattice (a = 6.520, b = 3.632, c = 4.994 Å), and is 8.2 Å thick, with its lowest 56% of atoms held and Si outermost. In rev-vdW-DF2 it had the lowest surface energy of 38 endings of 9 low-index faces that aren't polar, each in its smallest cell, at chemical potentials midway between those of the film's equilibria with its two neighbouring solids. In rev-vdW-DF2's tests of this slab with Cl, CO and an adatom, a finer k-mesh than the energies' moved an energy of adsorption by up to 0.005 eV (0.3%), a wider cell (where the site was the same) by 0.006 eV (0.4%), and more held layers by 0.03 eV (1.6%), where the percentages are of those energies' mean size.", "method": "Plane-wave PAW DFT in our DFT code. rev-vdW-DF2 made the structures and vibrations, from starts that learned potentials proposed, and r²SCAN+rVV10, optB88-vdW and RPBE are single points on those structures. optB88-vdW is close kin to rev-vdW-DF2, so their agreement shows little, and RPBE has no dispersion, so it binds large fragments too weakly. A star marks what is adsorbed. Each fragment is alone in its cell on a clean face, where a film that grows is crowded and rough. Energies are electronic, with no zero-point energy unless they say so. The slab is Ti32Si32, with its lowest 36 atoms held, in a cell of 0.97 nm² by 25 Å, with a dipole correction. Its k-mesh is 2×2 shifted for structures and 3×3 shifted for energies, which are extrapolated from a Gaussian smearing of 0.2 eV. Each energy had a search for lower electronic states. rev-vdW-DF2's also tested for a magnet, and the other methods have spin only where it found one. Wavenumbers are with the slab held still, so by the reduced mass the stretch of a bond to one of its atoms is too low, by up to about half where that atom is much the lighter. Reactants and products are each at their lowest found, and apart, from runs that aren't among those timed here. For a metal complex that any cycle doses, a whole silane, H2, O2, O3 and N2O, that is only among the forms in which it lands from the gas. Atoms count as bonded within 1.22 times the sum of their covalent radii plus 0.1 Å, and hollows of different stacking aren't told apart.", "search": "The learned potential PET-MAD began 18 scans and 40 guesses with the bonds half made, and refined the lowest, which it also tried at 24 other places. Another learned potential climbed from 32 copies of the lowest tops. DFT tried 2 of the lowest paths, and a lower one may exist. Moves between sites and conformers are taken to be faster than the step. One calculator jumped between all these structures, which is the likely cause of any warning on its trajectory's energy.", "known_errors": ["Against 15 barriers of small molecules on Ru, Rh, Ir and NiAl, derived from measurements (three are those of functionals that match molecular beams, one of them RPBE), the mean absolute error was 0.41 eV (46% of the mean size) in rev-vdW-DF2, 0.50 (55%) in r²SCAN+rVV10, 0.35 (39%) in optB88-vdW and 0.16 (18%) in RPBE. On average rev-vdW-DF2 put the 7 from the gas 0.56 eV (77%) too low, the 5 splittings on the surface 0.29 eV (31%) too low and the 3 recombinations 0.28 eV (22%) too high. In rev-vdW-DF2, 29 differences between them of over 0.2 eV (0.87 on average) were 58% off, and 86% had the right sign. So rev-vdW-DF2 missed our pass mark (0.2 eV and 25%, with differences under 50% off and 85% right in sign). RPBE met it. Trends between faces are barely tested. No measured case had a halogen, a precursor or a large ligand, or was on Mo or a silicide.", "A random 162 steps were searched again on PET-MAD alone, about three times as hard and from another seed. In rev-vdW-DF2 its top was over 0.1 eV lower (about 14% of a typical barrier) in 24, and that much higher in 11. Only 10 of the lower ones were converged saddles that lead to the products, and those were at most 0.5 eV lower.", "As a test of the program alone, VASP made r²SCAN+rVV10 single points on the same structures for 1099 steps of smaller fragments without spin. Its barriers differed from our DFT code's by a mean 0.004 eV (0.6% of their mean size), and by at most 0.03."], "outcome": "The top is a saddle that was converged on DFT's forces, with a negative curvature along its mode. DFT relaxations from its two sides gave the structures before and after it. Those could stop at 0.05 eV/Å, so either may be a shelf and no true minimum.", "top_above_the_reactants_eV": {"r²SCAN+rVV10": 1.6, "optB88-vdW": 1.69, "RPBE": 1.57}, "rates": {"about": "By transition-state theory, at kT/h over the highest in free energy of the top and the two sides, with no tunnelling, diffusion or count of equivalent paths. Where two fragments meet, a constant is per site, and is to be multiplied by both coverages. The adsorbate's atoms vibrate harmonically on a rigid slab, with imaginary modes and those under 50 cm⁻¹ raised to that, which understates the entropy of what is loosely bound.", "°C": [200, 300, 400], "forward": {"rev-vdW-DF2_zero_point_change_to_the_top_eV": -0.1, "rev-vdW-DF2_prefactor_over_the_top_at_300_°C_per_s": "1.3e+13", "log10_rate_constant_per_s": {"rev-vdW-DF2": [-1.9, 0.7, 2.6], "r²SCAN+rVV10": [-3.0, -0.1, 1.9], "optB88-vdW": [-3.9, -0.9, 1.2], "RPBE": [-2.7, 0.2, 2.1], "range": [2.0, 1.6, 1.4], "range_without_RPBE": [2.0, 1.6, 1.4]}}, "backward": {"rev-vdW-DF2_zero_point_change_to_the_top_eV": -0.07, "rev-vdW-DF2_prefactor_over_the_top_at_300_°C_per_s": "6.9e+12", "log10_rate_constant_per_s": {"rev-vdW-DF2": [7.2, 8.2, 8.9], "r²SCAN+rVV10": [6.0, 7.2, 8.1], "optB88-vdW": [6.8, 7.9, 8.7], "RPBE": [6.4, 7.5, 8.3], "range": [1.2, 1.0, 0.8], "range_without_RPBE": [1.2, 1.0, 0.8]}}}, "in_rev-vdW-DF2": {"apart": {"Si3H8*": "Si to 1 Si and 2 Ti (×2); H to 1 Ti (×3); Si to 1 Ti", "Cl*": "Cl to 1 Ti", "HCl*": "Cl to 1 Ti", "SiH3SiH2SiH2*": "Si to 1 Si and 1 Ti; H to 1 Ti (×3); Si to 1 Si and 2 Ti (×2)"}, "along_the_path": {"before": {"eV_against_the_top_on_the_structures_mesh": -1.14, "parting_Si8–H9_Å": 1.57, "forming_H9–Cl12_Å": 2.67, "bonded": "Si to 1 Si and 2 Ti (×3); H to 1 Ti (×4); Cl to 2 Ti"}, "top": {"eV_against_the_top_on_the_structures_mesh": 0.0, "parting_Si8–H9_Å": 2.2, "forming_H9–Cl12_Å": 1.35, "bonded": "Si to 1 Si and 2 Ti (×3); H to 1 Ti (×3)"}, "after": {"eV_against_the_top_on_the_structures_mesh": -0.17, "parting_Si8–H9_Å": 2.6, "forming_H9–Cl12_Å": 1.33, "bonded": "Si to 1 Si and 2 Ti (×3); H to 1 Ti (×3); Cl to 1 Ti"}}, "at_the_top": {"bonds_to_the_slab_Å": {"Si1–Ti(s)": [2.68, 2.72], "Si1–Si(s)": [2.86], "H4–Ti(s)": [1.9], "Si5–Ti(s)": [2.64, 2.78], "Si5–Si(s)": [2.85], "H7–Ti(s)": [1.86], "Si8–Si(s)": [2.69], "Si8–Ti(s)": [2.71, 2.77], "H10–Ti(s)": [1.92]}, "own_bonds_Å": {"Si1–H2": 1.51, "Si1–H3": 1.51, "Si1–H4": 1.61, "Si1–Si5": 2.74, "Si5–H6": 1.51, "Si5–H7": 1.63, "Si5–Si8": 2.42, "Si8–H10": 1.61, "Si8–H11": 1.53, "H9–Cl12": 1.35}, "bader_charge_e": -1.26, "bader_charges_e": {"Si1": 1.51, "Si5": 0.9, "Si8": 0.85, "Cl12": -0.36}, "work_function_eV": {"clean": 4.59, "with_it": 4.99}, "d_band_centre_of_the_bonded_atoms_when_clean_eV": 1.04, "largest_move_of_a_slab_atom_Å": 0.25, "wavenumbers_cm-1": "339i 45 81 92 114 134 172 200 218 239 250 263 323 368 417 457 499 514 557 579 619 636 675 779 904 1203 1267 1319 1484 1533 1535 1951 2045 2052 2057 2075", "structure_Å": "Si1 0.00 0.00 1.66; H2 0.36 1.04 2.70; H3 -0.23 -1.26 2.46; H4 -1.55 0.42 1.50; Si5 2.72 0.27 1.58; H6 2.59 -0.38 2.94; H7 4.25 -0.26 1.44; Si8 3.39 2.60 1.53; H9 2.20 4.33 2.19; H10 4.95 2.61 1.18; H11 3.64 3.16 2.93; Cl12 1.30 5.31 2.41; Ti(s) 1.24 -0.39 -0.67; Ti(s) -1.63 0.85 -0.35; Si(s) 0.50 2.22 -0.06; Si(s) 2.70 1.67 -0.90; Ti(s) 4.37 -0.22 -0.42; Ti(s) 4.98 2.84 -0.72; Ti(s) 2.13 4.20 -0.25"}}, "run_times": ["a search for a fragment's poses with the learned potential PET-MAD (75 atoms): 901 s on 16 vCPUs (AMD EPYC).", "a search for a step's saddles with the learned potential PET-MAD (76 atoms): 1,751 s on 16 vCPUs (Intel Xeon).", "rev-vdW-DF2 search for a saddle and its ends in our DFT code, with the learned potential PET-MAD choosing the steps, 2 runs (76 atoms): 508 to 2,135 s each on 16 vCPUs (AMD EPYC, Intel Xeon).", "rev-vdW-DF2 relaxation of a slab in our DFT code (64 atoms): 52 s on 16 vCPUs (Intel Xeon).", "rev-vdW-DF2 single point on a slab in our DFT code, with a search for lower electronic states, 3 runs (64 to 76 atoms): 60 to 227 s each on 16 vCPUs (AMD EPYC, Intel Xeon).", "r²SCAN+rVV10 single point on a slab in our DFT code, with a search for lower electronic states, 2 runs (64 to 76 atoms): 126 to 346 s each on 16 vCPUs (Intel Xeon).", "optB88-vdW single point on a slab in our DFT code, with a search for lower electronic states, 2 runs (64 to 76 atoms): 32 to 72 s each on 16 vCPUs (AMD EPYC, Intel Xeon).", "RPBE single point on a slab in our DFT code, with a search for lower electronic states, 2 runs (64 to 76 atoms): 32 to 44 s each on 16 vCPUs (Intel Xeon).", "searches for saddles and their ends with a learned potential, and not DFT (76 atoms): 31 s on one shared H100.", "rev-vdW-DF2 force constants of an adsorbate by finite differences in our DFT code, 2 runs (76 atoms): 698 to 996 s each on 16 vCPUs (Intel Xeon)."]}